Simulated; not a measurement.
{"series": "Dopants on 6.25% of the Se sites of 2H-MoSe₂ (2.0×10²¹ cm⁻³)", "what_changes": "the dopant", "about": "These values are gathered from the members' own records, and the series may have further members that aren't given here. A pair of members is compared in the methods that have both. The methods disagree on it if two put it in opposite orders, each by more than any stated margin, and it's otherwise too close to tell if one is within that margin. Signs are counted likewise. A percentage is null where the mean size is within the margin. Agreement between methods doesn't show that they're right.", "quantities": [{"quantity": "free electrons for each dopant, with holes negative", "methods_and_checks": ["Plane-wave PAW calculations in VASP 6.6.1 (our patched build) of ordered supercells with the undoped lattice, on r²SCAN's structures (with rVV10 in a layered host), with no spin–orbit coupling. Our own script unfolds their bands onto the host's."], "members": [{"member": "N", "note": "In HSE06, r²SCAN, TASK and LAK its carriers are neither clearly free nor clearly bound. In HSE06, r²SCAN, TASK and LAK a band edge isn't well defined."}, {"member": "O", "note": "In HSE06, r²SCAN, TASK and LAK other states lie between the host's edges, so the cell's own gap is narrower.", "HSE06": 0.0, "r²SCAN": 0.0, "TASK": 0.0, "LAK": 0.0}, {"member": "F", "note": "It lowers its site's symmetry to the point group m. Another site or form lies close, and the other methods might prefer it. In HSE06, r²SCAN, TASK and LAK it has a moment. In HSE06 a band edge isn't well defined. In r²SCAN, TASK and LAK other states lie between the host's edges, so the cell's own gap is narrower.", "HSE06": 0.0, "r²SCAN": 0.0, "TASK": 0.0, "LAK": 0.0}, {"member": "P", "note": "In HSE06, r²SCAN and TASK its carriers are neither clearly free nor clearly bound. In HSE06, r²SCAN and TASK a band edge isn't well defined.", "LAK": -1.0}, {"member": "S", "note": "In TASK other states lie between the host's edges, so the cell's own gap is narrower.", "HSE06": 0.0, "r²SCAN": 0.0, "TASK": 0.0, "LAK": 0.0}, {"member": "Cl", "note": "Another site or form lies close, and the other methods might prefer it. In HSE06, r²SCAN, TASK and LAK it has a moment. In HSE06, TASK and LAK its carriers are neither clearly free nor clearly bound. In HSE06, TASK and LAK a band edge isn't well defined.", "r²SCAN": 1.0}, {"member": "As", "HSE06": -1.0, "r²SCAN": -1.0, "TASK": -1.0, "LAK": -1.0}, {"member": "Br", "note": "In HSE06, r²SCAN, TASK and LAK it has a moment. In HSE06, TASK and LAK its carriers are neither clearly free nor clearly bound. In HSE06, TASK and LAK a band edge isn't well defined.", "r²SCAN": 1.0}, {"member": "Sb", "note": "In HSE06, r²SCAN, TASK and LAK it has a moment.", "HSE06": -1.0, "r²SCAN": -1.0, "TASK": -1.0, "LAK": -1.0}, {"member": "Te", "HSE06": 0.0, "r²SCAN": 0.0, "TASK": 0.0, "LAK": 0.0}, {"member": "I", "note": "In HSE06 and LAK it has a moment. In HSE06 and LAK its carriers are neither clearly free nor clearly bound. In HSE06 and LAK a band edge isn't well defined.", "r²SCAN": 1.0, "TASK": 1.0}], "agreement": {"margin": 0.15, "all methods": {"on_each_member's_sign": {"agree": 3, "disagree": 0, "too_close_to_tell": 4}, "on_each_pair's_order": {"agree": 14, "disagree": 0, "too_close_to_tell": 7}}, "TASK against r²SCAN": {"on_each_member's_sign": {"agree": 3, "disagree": 0, "too_close_to_tell": 4}, "on_each_pair's_order": {"agree": 14, "disagree": 0, "too_close_to_tell": 7}, "mean_difference": 0.0, "mean_absolute_difference_as_percent_of_the_mean_size": 0.0, "mean_absolute_difference_in_changes_between_members_as_percent_of_their_mean_size": 0.0}, "LAK against r²SCAN": {"on_each_member's_sign": {"agree": 2, "disagree": 0, "too_close_to_tell": 4}, "on_each_pair's_order": {"agree": 8, "disagree": 0, "too_close_to_tell": 7}, "mean_difference": 0.0, "mean_absolute_difference_as_percent_of_the_mean_size": 0.0, "mean_absolute_difference_in_changes_between_members_as_percent_of_their_mean_size": 0.0}, "HSE06 against r²SCAN": {"on_each_member's_sign": {"agree": 2, "disagree": 0, "too_close_to_tell": 4}, "on_each_pair's_order": {"agree": 8, "disagree": 0, "too_close_to_tell": 7}, "mean_difference": 0.0, "mean_absolute_difference_as_percent_of_the_mean_size": 0.0, "mean_absolute_difference_in_changes_between_members_as_percent_of_their_mean_size": 0.0}}}, {"quantity": "the gap between the cell's own filled and empty bands, at the undoped lattice, in eV", "methods_and_checks": ["Plane-wave PAW calculations in VASP 6.6.1 (our patched build) of ordered supercells with the undoped lattice, on r²SCAN's structures (with rVV10 in a layered host), with no spin–orbit coupling. Our own script unfolds their bands onto the host's. It's over the k-points that were run, and counts the dopant's own bands. It's negative where they overlap, and isn't given where the carriers are clearly free or a band is partly filled."], "members": [{"member": "N", "note": "In HSE06, r²SCAN, TASK and LAK its carriers are neither clearly free nor clearly bound. In HSE06, r²SCAN, TASK and LAK a band edge isn't well defined."}, {"member": "O", "note": "In HSE06, r²SCAN, TASK and LAK other states lie between the host's edges, so the cell's own gap is narrower.", "HSE06": 1.002, "r²SCAN": 0.645, "TASK": 0.719, "LAK": 0.701}, {"member": "F", "note": "It lowers its site's symmetry to the point group m. Another site or form lies close, and the other methods might prefer it. In HSE06, r²SCAN, TASK and LAK it has a moment. In HSE06 a band edge isn't well defined. In r²SCAN, TASK and LAK other states lie between the host's edges, so the cell's own gap is narrower.", "HSE06": 1.082, "r²SCAN": 0.478, "TASK": 0.535, "LAK": 0.597}, {"member": "P", "note": "In HSE06, r²SCAN and TASK its carriers are neither clearly free nor clearly bound. In HSE06, r²SCAN and TASK a band edge isn't well defined."}, {"member": "S", "note": "In TASK other states lie between the host's edges, so the cell's own gap is narrower.", "HSE06": 1.384, "r²SCAN": 0.991, "TASK": 1.124, "LAK": 1.054}, {"member": "Cl", "note": "Another site or form lies close, and the other methods might prefer it. In HSE06, r²SCAN, TASK and LAK it has a moment. In HSE06, TASK and LAK its carriers are neither clearly free nor clearly bound. In HSE06, TASK and LAK a band edge isn't well defined."}, {"member": "Br", "note": "In HSE06, r²SCAN, TASK and LAK it has a moment. In HSE06, TASK and LAK its carriers are neither clearly free nor clearly bound. In HSE06, TASK and LAK a band edge isn't well defined."}, {"member": "Sb", "note": "In HSE06, r²SCAN, TASK and LAK it has a moment."}, {"member": "Te", "HSE06": 1.31, "r²SCAN": 0.934, "TASK": 1.153, "LAK": 1.005}, {"member": "I", "note": "In HSE06 and LAK it has a moment. In HSE06 and LAK its carriers are neither clearly free nor clearly bound. In HSE06 and LAK a band edge isn't well defined."}], "agreement": {"margin": 0.01, "all methods": {"on_each_member's_sign": {"agree": 4, "disagree": 0}, "on_each_pair's_order": {"agree": 4, "disagree": 2}}, "r²SCAN against HSE06": {"on_each_member's_sign": {"agree": 4, "disagree": 0}, "on_each_pair's_order": {"agree": 5, "disagree": 1}, "mean_difference": -0.432, "mean_absolute_difference_as_percent_of_the_mean_size": 36.2, "mean_absolute_difference_in_changes_between_members_as_percent_of_their_mean_size": 55.2}, "TASK against HSE06": {"on_each_member's_sign": {"agree": 4, "disagree": 0}, "on_each_pair's_order": {"agree": 4, "disagree": 2}, "mean_difference": -0.312, "mean_absolute_difference_as_percent_of_the_mean_size": 26.1, "mean_absolute_difference_in_changes_between_members_as_percent_of_their_mean_size": 86.8}, "LAK against HSE06": {"on_each_member's_sign": {"agree": 4, "disagree": 0}, "on_each_pair's_order": {"agree": 5, "disagree": 1}, "mean_difference": -0.355, "mean_absolute_difference_as_percent_of_the_mean_size": 29.7, "mean_absolute_difference_in_changes_between_members_as_percent_of_their_mean_size": 42.0}}}, {"quantity": "the change in the gap between the host's band edges, at the undoped lattice, in eV", "methods_and_checks": ["Plane-wave PAW calculations in VASP 6.6.1 (our patched build) of ordered supercells with the undoped lattice, on r²SCAN's structures (with rVV10 in a layered host), with no spin–orbit coupling. Our own script unfolds their bands onto the host's. None of these functionals has the carriers' dynamical screening, which narrows a real doped crystal's gap, and only the hybrid has part of their exchange. The gap's narrowing by carriers missed our check: for Si in β-Ga₂O₃ and Zn in GaAs, HSE06 gave only about 12% of that inferred from measurements, and the meta-GGAs about 5%. For 11 isovalent dopants in tetrahedral hosts and In₂O₃, HSE06's change of gap, with the lattice free, always had the measured sign, and a median error of 0.02 eV, or 18% (15 to 34% in the meta-GGAs). It missed our check on the differences between one host's dopants. The array's shape matters. For 147 dopants in two shapes of cell, scaled to one concentration, r²SCAN's change of gap differed by a median of 0.012 eV (28% of it), and for one in ten by over 0.04 eV, or more than its own size. The edges are the host's own, at Γ and at 0.54 of the way from Γ to K, and each is the mean of any states that the dopant splits, at one k-point of the cell. Its own states, a split-off one or another valley may lie further into the gap."], "members": [{"member": "N", "note": "In HSE06, r²SCAN, TASK and LAK its carriers are neither clearly free nor clearly bound. In HSE06, r²SCAN, TASK and LAK a band edge isn't well defined."}, {"member": "O", "note": "In HSE06, r²SCAN, TASK and LAK other states lie between the host's edges, so the cell's own gap is narrower.", "HSE06": -0.029, "r²SCAN": -0.054, "TASK": -0.072, "LAK": -0.062}, {"member": "F", "note": "It lowers its site's symmetry to the point group m. Another site or form lies close, and the other methods might prefer it. In HSE06, r²SCAN, TASK and LAK it has a moment. In HSE06 a band edge isn't well defined. In r²SCAN, TASK and LAK other states lie between the host's edges, so the cell's own gap is narrower.", "r²SCAN": 0.03, "TASK": 0.075, "LAK": 0.045}, {"member": "P", "note": "In HSE06, r²SCAN and TASK its carriers are neither clearly free nor clearly bound. In HSE06, r²SCAN and TASK a band edge isn't well defined.", "LAK": -0.317}, {"member": "S", "note": "In TASK other states lie between the host's edges, so the cell's own gap is narrower.", "HSE06": 0.005, "r²SCAN": -0.001, "TASK": 0.014, "LAK": -0.004}, {"member": "Cl", "note": "Another site or form lies close, and the other methods might prefer it. In HSE06, r²SCAN, TASK and LAK it has a moment. In HSE06, TASK and LAK its carriers are neither clearly free nor clearly bound. In HSE06, TASK and LAK a band edge isn't well defined.", "r²SCAN": -0.008}, {"member": "As", "HSE06": -0.316, "r²SCAN": -0.209, "TASK": -0.238, "LAK": -0.219}, {"member": "Br", "note": "In HSE06, r²SCAN, TASK and LAK it has a moment. In HSE06, TASK and LAK its carriers are neither clearly free nor clearly bound. In HSE06, TASK and LAK a band edge isn't well defined.", "r²SCAN": -0.11}, {"member": "Sb", "note": "In HSE06, r²SCAN, TASK and LAK it has a moment.", "HSE06": -0.152, "r²SCAN": -0.102, "TASK": -0.122, "LAK": -0.115}, {"member": "Te", "HSE06": -0.065, "r²SCAN": -0.051, "TASK": -0.06, "LAK": -0.048}, {"member": "I", "note": "In HSE06 and LAK it has a moment. In HSE06 and LAK its carriers are neither clearly free nor clearly bound. In HSE06 and LAK a band edge isn't well defined.", "r²SCAN": -0.179, "TASK": -0.192}], "agreement": {"margin": 0.01, "all methods": {"on_each_member's_sign": {"agree": 6, "disagree": 0, "too_close_to_tell": 1}, "on_each_pair's_order": {"agree": 20, "disagree": 1}}, "TASK against r²SCAN": {"on_each_member's_sign": {"agree": 6, "disagree": 0, "too_close_to_tell": 1}, "on_each_pair's_order": {"agree": 20, "disagree": 0, "too_close_to_tell": 1}, "mean_difference": -0.00414, "mean_absolute_difference_as_percent_of_the_mean_size": 23.8, "mean_absolute_difference_in_changes_between_members_as_percent_of_their_mean_size": 26.8}, "LAK against r²SCAN": {"on_each_member's_sign": {"agree": 5, "disagree": 0, "too_close_to_tell": 1}, "on_each_pair's_order": {"agree": 14, "disagree": 0, "too_close_to_tell": 1}, "mean_difference": -0.00267, "mean_absolute_difference_as_percent_of_the_mean_size": 11.6, "mean_absolute_difference_in_changes_between_members_as_percent_of_their_mean_size": 12.3}, "HSE06 against r²SCAN": {"on_each_member's_sign": {"agree": 4, "disagree": 0, "too_close_to_tell": 1}, "on_each_pair's_order": {"agree": 9, "disagree": 0, "too_close_to_tell": 1}, "mean_difference": -0.028, "mean_absolute_difference_as_percent_of_the_mean_size": 48.4, "mean_absolute_difference_in_changes_between_members_as_percent_of_their_mean_size": 68.5}}}, {"quantity": "the change in the gap once the lattice is free, in eV", "methods_and_checks": ["Plane-wave PAW calculations in VASP 6.6.1 (our patched build) of ordered supercells with the undoped lattice, on r²SCAN's structures (with rVV10 in a layered host), with no spin–orbit coupling. Our own script unfolds their bands onto the host's. None of these functionals has the carriers' dynamical screening, which narrows a real doped crystal's gap, and only the hybrid has part of their exchange. The gap's narrowing by carriers missed our check: for Si in β-Ga₂O₃ and Zn in GaAs, HSE06 gave only about 12% of that inferred from measurements, and the meta-GGAs about 5%. For 11 isovalent dopants in tetrahedral hosts and In₂O₃, HSE06's change of gap, with the lattice free, always had the measured sign, and a median error of 0.02 eV, or 18% (15 to 34% in the meta-GGAs). It missed our check on the differences between one host's dopants. The array's shape matters. For 147 dopants in two shapes of cell, scaled to one concentration, r²SCAN's change of gap differed by a median of 0.012 eV (28% of it), and for one in ten by over 0.04 eV, or more than its own size. The edges are the host's own, at Γ and at 0.54 of the way from Γ to K, and each is the mean of any states that the dopant splits, at one k-point of the cell. Its own states, a split-off one or another valley may lie further into the gap. To that is added the undoped host's change of gap, in r²SCAN+rVV10, under the strain that would free the doped cell."], "members": [{"member": "N", "note": "In HSE06, r²SCAN, TASK and LAK its carriers are neither clearly free nor clearly bound. In HSE06, r²SCAN, TASK and LAK a band edge isn't well defined."}, {"member": "O", "note": "In HSE06, r²SCAN, TASK and LAK other states lie between the host's edges, so the cell's own gap is narrower.", "HSE06": 0.004, "r²SCAN": -0.021, "TASK": -0.04, "LAK": -0.029}, {"member": "F", "note": "It lowers its site's symmetry to the point group m. Another site or form lies close, and the other methods might prefer it. In HSE06, r²SCAN, TASK and LAK it has a moment. In HSE06 a band edge isn't well defined. In r²SCAN, TASK and LAK other states lie between the host's edges, so the cell's own gap is narrower.", "r²SCAN": 0.027, "TASK": 0.072, "LAK": 0.042}, {"member": "P", "note": "In HSE06, r²SCAN and TASK its carriers are neither clearly free nor clearly bound. In HSE06, r²SCAN and TASK a band edge isn't well defined.", "LAK": -0.399}, {"member": "S", "note": "In TASK other states lie between the host's edges, so the cell's own gap is narrower.", "HSE06": 0.0, "r²SCAN": -0.007, "TASK": 0.009, "LAK": -0.009}, {"member": "Cl", "note": "Another site or form lies close, and the other methods might prefer it. In HSE06, r²SCAN, TASK and LAK it has a moment. In HSE06, TASK and LAK its carriers are neither clearly free nor clearly bound. In HSE06, TASK and LAK a band edge isn't well defined.", "r²SCAN": -0.025}, {"member": "As", "HSE06": -0.397, "r²SCAN": -0.289, "TASK": -0.318, "LAK": -0.299}, {"member": "Br", "note": "In HSE06, r²SCAN, TASK and LAK it has a moment. In HSE06, TASK and LAK its carriers are neither clearly free nor clearly bound. In HSE06, TASK and LAK a band edge isn't well defined.", "r²SCAN": -0.113}, {"member": "Sb", "note": "In HSE06, r²SCAN, TASK and LAK it has a moment.", "HSE06": -0.14, "r²SCAN": -0.09, "TASK": -0.11, "LAK": -0.103}, {"member": "Te", "HSE06": -0.023, "r²SCAN": -0.009, "TASK": -0.019, "LAK": -0.006}, {"member": "I", "note": "In HSE06 and LAK it has a moment. In HSE06 and LAK its carriers are neither clearly free nor clearly bound. In HSE06 and LAK a band edge isn't well defined.", "r²SCAN": -0.132, "TASK": -0.144}], "agreement": {"margin": 0.01, "all methods": {"on_each_member's_sign": {"agree": 4, "disagree": 0, "too_close_to_tell": 3}, "on_each_pair's_order": {"agree": 18, "disagree": 1, "too_close_to_tell": 2}}, "TASK against r²SCAN": {"on_each_member's_sign": {"agree": 5, "disagree": 0, "too_close_to_tell": 2}, "on_each_pair's_order": {"agree": 20, "disagree": 0, "too_close_to_tell": 1}, "mean_difference": -0.00414, "mean_absolute_difference_as_percent_of_the_mean_size": 26.3, "mean_absolute_difference_in_changes_between_members_as_percent_of_their_mean_size": 23.7}, "LAK against r²SCAN": {"on_each_member's_sign": {"agree": 4, "disagree": 0, "too_close_to_tell": 2}, "on_each_pair's_order": {"agree": 14, "disagree": 0, "too_close_to_tell": 1}, "mean_difference": -0.0025, "mean_absolute_difference_as_percent_of_the_mean_size": 11.5, "mean_absolute_difference_in_changes_between_members_as_percent_of_their_mean_size": 10.0}, "HSE06 against r²SCAN": {"on_each_member's_sign": {"agree": 2, "disagree": 0, "too_close_to_tell": 3}, "on_each_pair's_order": {"agree": 7, "disagree": 1, "too_close_to_tell": 2}, "mean_difference": -0.028, "mean_absolute_difference_as_percent_of_the_mean_size": 49.0, "mean_absolute_difference_in_changes_between_members_as_percent_of_their_mean_size": 50.1}}}, {"quantity": "the lattice's mean linear strain over the dopants' density, in Å³", "methods_and_checks": [{"for": ["N", "O", "F", "S", "Te"], "about": "r²SCAN+rVV10 in VASP 6.6.1 (our patched build): the stress of an ordered supercell, relaxed at the undoped lattice, over the host's stiffness. Against measured lattices, for 17 dopants in Si, Ge, diamond, GaAs, GaSb and two oxides, the median error in the strain over the dopants' density was 0.25 Å³, or 9%, with every sign right, which passed our check. In those oxides, Nb's in SrTiO₃ was 1% too large, and Sn's in In₂O₃ 37% too small. It has no layered host."}, {"for": ["P", "Cl", "As", "Br", "Sb", "I"], "about": "r²SCAN+rVV10 in VASP 6.6.1 (our patched build): the stress of an ordered supercell, relaxed at the undoped lattice, over the host's stiffness. Against measured lattices, for 17 dopants in Si, Ge, diamond, GaAs, GaSb and two oxides, the median error in the strain over the dopants' density was 0.25 Å³, or 9%, with every sign right, which passed our check. In those oxides, Nb's in SrTiO₃ was 1% too large, and Sn's in In₂O₃ 37% too small. It has no layered host. "}], "members": [{"member": "N", "note": "In HSE06, r²SCAN, TASK and LAK its carriers are neither clearly free nor clearly bound. In HSE06, r²SCAN, TASK and LAK a band edge isn't well defined.", "r²SCAN+rVV10": -2.42}, {"member": "O", "note": "In HSE06, r²SCAN, TASK and LAK other states lie between the host's edges, so the cell's own gap is narrower.", "r²SCAN+rVV10": -3.3}, {"member": "F", "note": "It lowers its site's symmetry to the point group m. Another site or form lies close, and the other methods might prefer it. In HSE06, r²SCAN, TASK and LAK it has a moment. In HSE06 a band edge isn't well defined. In r²SCAN, TASK and LAK other states lie between the host's edges, so the cell's own gap is narrower.", "r²SCAN+rVV10": -1.79}, {"member": "P", "note": "In HSE06, r²SCAN and TASK its carriers are neither clearly free nor clearly bound. In HSE06, r²SCAN and TASK a band edge isn't well defined.", "r²SCAN+rVV10": -2.06}, {"member": "S", "note": "In TASK other states lie between the host's edges, so the cell's own gap is narrower.", "r²SCAN+rVV10": -1.22}, {"member": "Cl", "note": "Another site or form lies close, and the other methods might prefer it. In HSE06, r²SCAN, TASK and LAK it has a moment. In HSE06, TASK and LAK its carriers are neither clearly free nor clearly bound. In HSE06, TASK and LAK a band edge isn't well defined.", "r²SCAN+rVV10": -0.7}, {"member": "As", "r²SCAN+rVV10": -1.52}, {"member": "Br", "note": "In HSE06, r²SCAN, TASK and LAK it has a moment. In HSE06, TASK and LAK its carriers are neither clearly free nor clearly bound. In HSE06, TASK and LAK a band edge isn't well defined.", "r²SCAN+rVV10": 0.34}, {"member": "Sb", "note": "In HSE06, r²SCAN, TASK and LAK it has a moment.", "r²SCAN+rVV10": 1.57}, {"member": "Te", "r²SCAN+rVV10": 2.89}, {"member": "I", "note": "In HSE06 and LAK it has a moment. In HSE06 and LAK its carriers are neither clearly free nor clearly bound. In HSE06 and LAK a band edge isn't well defined.", "r²SCAN+rVV10": 2.92}]}, {"quantity": "the strain across c over the dopants' density, in Å³", "methods_and_checks": [{"for": ["N", "O", "F", "S", "Te"], "about": "r²SCAN+rVV10 in VASP 6.6.1 (our patched build): the stress of an ordered supercell, relaxed at the undoped lattice, over the host's stiffness. Against measured lattices, for 17 dopants in Si, Ge, diamond, GaAs, GaSb and two oxides, the median error in the strain over the dopants' density was 0.25 Å³, or 9%, with every sign right, which passed our check. In those oxides, Nb's in SrTiO₃ was 1% too large, and Sn's in In₂O₃ 37% too small. It has no layered host."}, {"for": ["P", "Cl", "As", "Br", "Sb", "I"], "about": "r²SCAN+rVV10 in VASP 6.6.1 (our patched build): the stress of an ordered supercell, relaxed at the undoped lattice, over the host's stiffness. Against measured lattices, for 17 dopants in Si, Ge, diamond, GaAs, GaSb and two oxides, the median error in the strain over the dopants' density was 0.25 Å³, or 9%, with every sign right, which passed our check. In those oxides, Nb's in SrTiO₃ was 1% too large, and Sn's in In₂O₃ 37% too small. It has no layered host. "}], "members": [{"member": "N", "note": "In HSE06, r²SCAN, TASK and LAK its carriers are neither clearly free nor clearly bound. In HSE06, r²SCAN, TASK and LAK a band edge isn't well defined.", "r²SCAN+rVV10": -3.56}, {"member": "O", "note": "In HSE06, r²SCAN, TASK and LAK other states lie between the host's edges, so the cell's own gap is narrower.", "r²SCAN+rVV10": -5.63}, {"member": "F", "note": "It lowers its site's symmetry to the point group m. Another site or form lies close, and the other methods might prefer it. In HSE06, r²SCAN, TASK and LAK it has a moment. In HSE06 a band edge isn't well defined. In r²SCAN, TASK and LAK other states lie between the host's edges, so the cell's own gap is narrower.", "r²SCAN+rVV10": -2.16}, {"member": "P", "note": "In HSE06, r²SCAN and TASK its carriers are neither clearly free nor clearly bound. In HSE06, r²SCAN and TASK a band edge isn't well defined.", "r²SCAN+rVV10": 0.83}, {"member": "S", "note": "In TASK other states lie between the host's edges, so the cell's own gap is narrower.", "r²SCAN+rVV10": -1.34}, {"member": "Cl", "note": "Another site or form lies close, and the other methods might prefer it. In HSE06, r²SCAN, TASK and LAK it has a moment. In HSE06, TASK and LAK its carriers are neither clearly free nor clearly bound. In HSE06, TASK and LAK a band edge isn't well defined.", "r²SCAN+rVV10": -0.18}, {"member": "As", "r²SCAN+rVV10": 1.48}, {"member": "Br", "note": "In HSE06, r²SCAN, TASK and LAK it has a moment. In HSE06, TASK and LAK its carriers are neither clearly free nor clearly bound. In HSE06, TASK and LAK a band edge isn't well defined.", "r²SCAN+rVV10": 0.6}, {"member": "Sb", "note": "In HSE06, r²SCAN, TASK and LAK it has a moment.", "r²SCAN+rVV10": 1.5}, {"member": "Te", "r²SCAN+rVV10": 1.94}, {"member": "I", "note": "In HSE06 and LAK it has a moment. In HSE06 and LAK its carriers are neither clearly free nor clearly bound. In HSE06 and LAK a band edge isn't well defined.", "r²SCAN+rVV10": 1.73}]}, {"quantity": "the strain along c over the dopants' density, in Å³", "methods_and_checks": [{"for": ["N", "O", "F", "S", "Te"], "about": "r²SCAN+rVV10 in VASP 6.6.1 (our patched build): the stress of an ordered supercell, relaxed at the undoped lattice, over the host's stiffness. Against measured lattices, for 17 dopants in Si, Ge, diamond, GaAs, GaSb and two oxides, the median error in the strain over the dopants' density was 0.25 Å³, or 9%, with every sign right, which passed our check. In those oxides, Nb's in SrTiO₃ was 1% too large, and Sn's in In₂O₃ 37% too small. It has no layered host."}, {"for": ["P", "Cl", "As", "Br", "Sb", "I"], "about": "r²SCAN+rVV10 in VASP 6.6.1 (our patched build): the stress of an ordered supercell, relaxed at the undoped lattice, over the host's stiffness. Against measured lattices, for 17 dopants in Si, Ge, diamond, GaAs, GaSb and two oxides, the median error in the strain over the dopants' density was 0.25 Å³, or 9%, with every sign right, which passed our check. In those oxides, Nb's in SrTiO₃ was 1% too large, and Sn's in In₂O₃ 37% too small. It has no layered host. "}], "members": [{"member": "N", "note": "In HSE06, r²SCAN, TASK and LAK its carriers are neither clearly free nor clearly bound. In HSE06, r²SCAN, TASK and LAK a band edge isn't well defined.", "r²SCAN+rVV10": -0.15}, {"member": "O", "note": "In HSE06, r²SCAN, TASK and LAK other states lie between the host's edges, so the cell's own gap is narrower.", "r²SCAN+rVV10": 1.36}, {"member": "F", "note": "It lowers its site's symmetry to the point group m. Another site or form lies close, and the other methods might prefer it. In HSE06, r²SCAN, TASK and LAK it has a moment. In HSE06 a band edge isn't well defined. In r²SCAN, TASK and LAK other states lie between the host's edges, so the cell's own gap is narrower.", "r²SCAN+rVV10": -1.05}, {"member": "P", "note": "In HSE06, r²SCAN and TASK its carriers are neither clearly free nor clearly bound. In HSE06, r²SCAN and TASK a band edge isn't well defined.", "r²SCAN+rVV10": -7.84}, {"member": "S", "note": "In TASK other states lie between the host's edges, so the cell's own gap is narrower.", "r²SCAN+rVV10": -0.97}, {"member": "Cl", "note": "Another site or form lies close, and the other methods might prefer it. In HSE06, r²SCAN, TASK and LAK it has a moment. In HSE06, TASK and LAK its carriers are neither clearly free nor clearly bound. In HSE06, TASK and LAK a band edge isn't well defined.", "r²SCAN+rVV10": -1.73}, {"member": "As", "r²SCAN+rVV10": -7.5}, {"member": "Br", "note": "In HSE06, r²SCAN, TASK and LAK it has a moment. In HSE06, TASK and LAK its carriers are neither clearly free nor clearly bound. In HSE06, TASK and LAK a band edge isn't well defined.", "r²SCAN+rVV10": -0.17}, {"member": "Sb", "note": "In HSE06, r²SCAN, TASK and LAK it has a moment.", "r²SCAN+rVV10": 1.71}, {"member": "Te", "r²SCAN+rVV10": 4.79}, {"member": "I", "note": "In HSE06 and LAK it has a moment. In HSE06 and LAK its carriers are neither clearly free nor clearly bound. In HSE06 and LAK a band edge isn't well defined.", "r²SCAN+rVV10": 5.28}]}, {"quantity": "the scattering potential for electrons, in eV Å³", "methods_and_checks": ["Plane-wave PAW calculations in VASP 6.6.1 (our patched build) of ordered supercells with the undoped lattice, on r²SCAN's structures (with rVV10 in a layered host), with no spin–orbit coupling. Our own script unfolds their bands onto the host's. The array folds host states near the conduction edge onto each other, and the dopant's self-consistent potential mixes them. The scattering potential is the root-mean-square matrix element between those that first become nearly level, about 0.03 eV from the edge and 1.10 Å⁻¹ apart, times the cell's volume. Where a second band is nearly level at the same wavevector, the mean includes the element with it too, which may be zero by symmetry. In the Born approximation the rate of scattering between them goes as its square. It isn't a mobility, and says nothing of scattering between other states. It's left out where the dopant mixes them strongly with further levels. It hasn't been checked against measurements."], "members": [{"member": "O", "note": "In HSE06, r²SCAN, TASK and LAK other states lie between the host's edges, so the cell's own gap is narrower.", "HSE06": 30.0, "r²SCAN": 27.0, "LAK": 24.0}, {"member": "S", "note": "In TASK other states lie between the host's edges, so the cell's own gap is narrower.", "TASK": 5.0}, {"member": "Te", "HSE06": 12.0, "r²SCAN": 11.0, "TASK": 9.0, "LAK": 11.0}, {"member": "I", "note": "In HSE06 and LAK it has a moment. In HSE06 and LAK its carriers are neither clearly free nor clearly bound. In HSE06 and LAK a band edge isn't well defined.", "r²SCAN": 46.0}], "agreement": {"margin": 10.0, "all methods": {"on_each_member's_sign": {"agree": 1, "disagree": 0, "too_close_to_tell": 1}, "on_each_pair's_order": {"agree": 1, "disagree": 0}}, "HSE06 against r²SCAN": {"on_each_member's_sign": {"agree": 2, "disagree": 0}, "on_each_pair's_order": {"agree": 1, "disagree": 0}, "mean_difference": 2.0, "mean_absolute_difference_as_percent_of_the_mean_size": 10.5, "mean_absolute_difference_in_changes_between_members_as_percent_of_their_mean_size": 12.5}, "LAK against r²SCAN": {"on_each_member's_sign": {"agree": 2, "disagree": 0}, "on_each_pair's_order": {"agree": 1, "disagree": 0}, "mean_difference": -1.5, "mean_absolute_difference_as_percent_of_the_mean_size": 7.9, "mean_absolute_difference_in_changes_between_members_as_percent_of_their_mean_size": 18.8}}}]}